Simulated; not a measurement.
{"formula": "SrO2", "space_group": "Pnma", "property": "surface energy and band edges", "of": {"face": "(2 0 1)", "termination": "O, with Sr at 0.52 Å beneath it as cut"}, "method": {"name": "r²SCAN on a slab, with HSE06 for the band edges that are marked so", "program": "dft", "known_error": "In our tests on ten faces, ionisation energies were on average 0.4 eV off in HSE06 and 0.8 in r²SCAN, and up to 1.1 and 1.7 too low (MgO), and seven faces' affinities 0.3 and 0.4 eV off on average, and up to 0.9 and 1.2; the surface energy is untested."}, "notes": ["The cut breaks 13.4 Sr–O (2.54 to 2.60 Å) bonds per nm², for the two new faces together.", "The slab is bare and stoichiometric. A learned potential (PET-OMat) chose its cut and starting positions, from which r²SCAN relaxed it, with its middle held. A reconstruction may have been missed.", "The remaining notes are on the crystal's structure and ground state.", "The crystal's structure is within 0.1 Å of space group Immm.", "The gap in r²SCAN is typically 20 to 30% too narrow, by our tests."], "caution": "The crystal's structure or ground state is in some doubt; see the notes after the results.", "structure": {"cell": {"a": 8.462, "b": 4.896, "c": 4.402}, "sites": [["Sr", "4c", 0.125, 0.25, 0.2427], ["O", "4c", 0.3705, 0.25, 0.574], ["O", "4c", 0.3798, 0.25, 0.9135]], "relaxed_in": "r²SCAN", "starting_structure": "a calculated one from the Materials Project", "slab": {"atoms": 72, "thickness_A": 18.3, "surface_cell": {"a": 4.9, "b": 12.21, "gamma": 90.0}}}, "values": {"surface_energy_J_per_m2": 0.48, "ionisation_energy_eV": 3.8, "electron_affinity_eV": 1.06, "ionisation_energy_hse06_eV": 4.66, "electron_affinity_hse06_eV": 0.41, "gap_at_face_eV": 2.74, "tensile_surface_stress_averaged_over_directions_N_per_m": 1.3, "outer_atoms_move_out_from_slab_middle_A": {"O": {"least": -0.72, "greatest": 0.23}}}, "ground_state": {"method": "r²SCAN", "program": "dft", "energy_above_hull_meV_per_atom": 23, "magnetic_order": "none"}, "notes_on_the_results": {"notes": ["The remaining notes are on the crystal's structure and ground state.", "The crystal's relaxation moved far from the starting structure.", "The crystal lies 23 meV per atom above another structure of this formula, one from OQMD in space group C2/c.", "Another structure of this formula, a measured one (COD 1010114) in space group I4/mmm, lies 13 meV per atom below the crystal."]}, "run_times": {"this_property": ["The learned potential PET-OMat, first guess at the structure, which DFT may not use (12 atoms): 11 s on 4 vCPUs (AMD EPYC).", "The learned potential PET-OMat, screening and relaxations of candidate slabs, 3 runs (at most 128 atoms): from 51 s (1 face) to 6.4 min (14 faces) on 16 vCPUs (AMD EPYC), summing to 8.3 min.", "r²SCAN relaxation in a fixed cell, 6 runs (cell with vacuum): from 16 s (36 atoms, 8 k-points, 5 steps) to 53 s (48 atoms, 8 k-points, 9 steps) on 16 vCPUs (AMD EPYC), summing to 2.9 min.", "r²SCAN single point, 4 runs (cell with vacuum): from 14 s (36 atoms, 15 k-points) to 28 s (72 atoms, 10 k-points) on 16 vCPUs, summing to 79 s.", "r²SCAN single point, 8 runs: from 5 s (12 atoms, 75 k-points) to 46 s (36 atoms, 25 k-points, cell with vacuum) on 4 vCPUs (AMD EPYC), summing to 2.2 min.", "r²SCAN single point with band energies, 3 runs (cell with vacuum): from 45 s (60 atoms, 15 k-points, bands at 26 k-points) to 55 s (36 atoms, 25 k-points, bands at 33 k-points) on 16 vCPUs (AMD EPYC), summing to 2.5 min.", "r²SCAN single point with band energies (12 atoms, 75 k-points, bands at 1 k-point): 6 s on 4 vCPUs (AMD EPYC).", "HSE06 single point with band energies (12 atoms, 75 k-points, bands at 3 k-points): 22 s on 16 vCPUs (AMD EPYC).", "HSE06 single point, 3 runs (cell with vacuum): from 76 s (24 atoms, 9 k-points) to 4.6 min (48 atoms, 3 k-points) on 16 vCPUs (AMD EPYC), summing to 9.5 min.", "Together these used 6.8 vCPU-hours.", "These runs were for 3 cuts of its faces together."]}}